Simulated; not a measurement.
{"formula": "Hf5Co2Au", "space_group": "I4/mcm", "property": "relaxed structure and formation energy", "method": {"name": "r²SCAN", "program": "our DFT code", "known_error": "On alloys and other crystals with few anions or none in our tests, it missed measured formation enthalpies by 0.05 eV per atom and volumes by 1.5% on average. Its competing phases and elements may have used any of our builds. Put on one zero, their energies agreed within 0.13 meV per atom in nine of ten, but about one magnetic run in fifty ended in another state."}, "notes": ["A learned potential took the relaxation's first steps, and DFT finished it. No distortion of lower symmetry was looked for, except any that an order of spins or orbitals brings, so the crystal may be unstable against one.", "The values with spin–orbit coupling rest on a further run, with no atom moved. All the others leave it out. In our tests on six compounds, our DFT code and VASP differed by 0.01 eV per atom on average in the coupling's effect on the formation energy.", "The hull is built from a list of measured and predicted phases of these elements, in the same method. Most of those were relaxed by a learned potential and then loosely by DFT, which in a few left the potential's cell as it was.", "In our tests the cohesive energies of 22 transition metals missed by 0.4 eV per atom on average, and a compound carries its elements' errors in proportion.", "The states at the Fermi level are averaged over about 0.1 eV.", "A label such as Hf1 counts that element's sites, in the structure's order.", "The formation energy is relative to hcp Hf, ferromagnetic fcc Co (lower in r²SCAN than its usual form) and fcc Au.", "Our list of phases has no other structure of this formula, so none was compared.", "r²SCAN puts the magnetic metals Cr, Fe and Co too low in energy beside many of their compounds, so one that has been made can seem unstable, most of all where that element is among its competing phases. In our tests, the formation energies of CoSb, Co₂P, Zr₂Co, HfCo₂, FeGe, FeSi and Cr₃Si lay about 0.1 to 0.2 eV per atom above measured ones, but those of Pt's alloys with Cr or Fe (CrPt₃, FePt, FePt₃ and Fe₃Pt) lay about as far below.", "This is the lowest state found from nine collinear starts."], "values": {"formation_energy_eV_per_atom": -0.288, "energy_above_hull_meV_per_atom": 91, "cohesive_energy_eV_per_atom": 5.87, "band_gap_eV": 0.0, "states_at_fermi_level_per_eV_per_atom": 0.83, "unenhanced_sommerfeld_coefficient_mJ_per_K2_per_mol_of_atoms": 1.95, "density_g_per_cm3": 13.69, "volume_Å3_per_atom": 18.3, "magnetic_order": "none", "formation_energy_with_spin_orbit_eV_per_atom": -0.31, "band_gap_with_spin_orbit_eV": 0.0, "states_at_fermi_level_with_spin_orbit_per_eV_per_atom": 0.83, "dimensions_of_bonding": 3, "is_polar": false, "nearest_neighbours_Å": {"Hf–Co": 2.6, "Hf–Au": 2.85}, "neighbours": {"Hf1": "4 Co at 2.81 Å, 2 Au at 2.85 Å and 8 Hf at 3.14 Å", "Hf2": "3 Co (2 at 2.60 and 1 at 2.68 Å), 2 Au at 2.99 Å and 7 Hf at 3.14 to 3.37 Å", "Co": "8 Hf (4 at 2.60, 2 at 2.68 and 2 at 2.81 Å) and 1 Co at 2.66 Å", "Au": "10 Hf (2 at 2.85 and 8 at 2.99 Å)"}, "shortest_distances_of_other_pairs_Å": {"Co–Au": 4.0}, "lowest_mixture_of_other_formulas": [{"formula": "HfCo", "space_group": "Pm-3m", "share_of_atoms": 0.5, "formation_energy_eV_per_atom": -0.412, "structure_is_from": "the Materials Project"}, {"formula": "Hf2Au", "space_group": "I4/mmm", "share_of_atoms": 0.375, "formation_energy_eV_per_atom": -0.461, "structure_is_from": "the Materials Project"}, {"formula": "Hf", "share_of_atoms": 0.125}], "energy_above_that_mixture_meV_per_atom": 91}, "structure": {"cell": {"a": 7.17, "c": 11.392}, "sites": [["Hf", "4c", 0, 0, 0], ["Hf", "16l", 0.1549, 0.6549, 0.1387], ["Co", "8h", 0.3686, 0.8686, 0], ["Au", "4a", 0, 0, 0.25]], "relaxed_in": "r²SCAN", "before_relaxation": {"source": "a calculated one from the Alexandria database", "space_group": "I4/mcm", "cell": {"a": 7.189, "c": 11.496}, "sites": [["Hf", "4c", 0, 0, 0], ["Hf", "16l", 0.1545, 0.6545, 0.1391], ["Co", "8h", 0.3686, 0.8686, 0], ["Au", "4a", 0, 0, 0.25]]}}, "run_times": {"relaxation_and_ground_state": ["The learned potential PET-OMat, first guess at the structure, which DFT may not use (16 atoms): 10 s on 4 vCPUs (AMD EPYC).", "Our DFT code, r²SCAN single point, 8 runs (16 atoms): from 10 s (5×5×5 k-mesh, light settings) to 31 s (7×7×7 k-mesh) on 4 vCPUs (AMD EPYC), summing to 2.6 min.", "Our DFT code, r²SCAN single point, 9 runs (spin-polarised): from 15 s (16 atoms, 5×5×5 k-mesh, light settings) to 7.3 min (32 atoms, 150 k-points) on 16 vCPUs, summing to 20 min.", "Our DFT code, r²SCAN relaxation (16 atoms, 128 k-points, 5 steps): 9 s on 16 vCPUs (AMD EPYC).", "Our DFT code, r²SCAN single point with band energies (16 atoms, 144 k-points, bands at 94 k-points): 14 s on 16 vCPUs (AMD EPYC).", "Our DFT code, r²SCAN single point with density of states (16 atoms, 75 k-points, 600-point k-mesh for the density of states): 16 s on 16 vCPUs (AMD EPYC).", "Our DFT code, r²SCAN+SOC single point with density of states (16 atoms, 75 k-points, 600-point k-mesh for the density of states): 66 s on 16 vCPUs (AMD EPYC).", "Together these used 6.1 vCPU-hours."]}}